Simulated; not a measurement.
{"formula": "Nb2Mn3Co", "space_group": "R-3m", "property": "altermagnetism and spin splitting", "method": {"name": "r²SCAN", "program": "dft", "known_error": "Its classing of a given order agreed with a second analysis for all 137 antiferromagnets in our tests, so it is as sure as the calculated order and structure."}, "notes": ["The remaining notes are on the crystal's structure and ground state.", "r²SCAN puts the magnetic metals Cr, Fe and Co too low in energy beside many of their compounds, so one that has been made can seem unstable, most of all where that element is among its competing phases.", "r²SCAN can give a metal moments that are too large, or that the real one lacks, and can choose the wrong order."], "caution": "The crystal's structure or ground state is in some doubt; see the notes after the results.", "structure": {"cell": {"a": 4.951, "c": 11.859}, "sites": [["Nb", "6c", 0, 0, 0.3757], ["Mn", "9d", 0.5, 0, 0.5], ["Co", "3a", 0, 0, 0]], "relaxed_in": "r²SCAN", "starting_structure": "a calculated one from the Alexandria database"}, "values": {"is_altermagnet": false, "largest_spin_moment_within_a_sphere_μB": 2.75}, "ground_state": {"method": "r²SCAN", "program": "dft", "energy_above_hull_meV_per_atom": 70, "magnetic_order": "antiferromagnetic"}, "notes_on_the_results": {"notes": ["In the calculated order, spins are opposed in 1/6 of the Co–Mn pairs at 2.44 Å and in 1/3 of the Mn–Mn pairs at 2.48 Å. The real crystal's pattern can be another.", "It isn't an altermagnet, since a translation takes one spin's atoms to the other's, which makes the two spins' bands the same at every k-point. None of the orders that were searched is one.", "The remaining notes are on the crystal's structure and ground state.", "Another structure of this formula, one from Alexandria in space group P6_3/mmc, lies 30 meV per atom below the crystal.", "In its magnetic order, a distortion strains the crystal by up to 1.4% and shifts atoms by up to 0.06 Å, which is averaged out in the structure that is given."]}}